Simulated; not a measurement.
{"formula": "Fe2Rh3Cu", "space_group": "P4/mmm", "property": "plasma frequency and Fermi velocity", "method": {"name": "r²SCAN", "program": "The DFT code and BoltzTraP2 26.3.1", "known_error": "In our tests on 28 metals, its plasma frequencies missed the measured ones by 13% in the median and were mostly too high, most of all in the magnets Fe and FeSn, at 1.7 and 2.6 times the measured."}, "notes": ["BoltzTraP2 interpolated the bands from 576 irreducible k-points. The sums over the Fermi surface are at 300 K, without spin–orbit coupling. The plasma frequency is Drude's, unscreened. All electrons are taken to have one mean free path λ, which isn't calculated. Correlations that make electrons heavier are left out.", "These are the figures of the magnetic order that is given, and can change much with that order.", "The remaining notes are on the crystal's structure and ground state.", "r²SCAN puts the magnetic metals Cr, Fe and Co too low in energy beside many of their compounds, so one that has been made can seem unstable, most of all where that element is among its competing phases.", "r²SCAN can give a metal moments that are too large, or that the real one lacks, and can choose the wrong order."], "caution": "The crystal's structure or ground state is in some doubt; see the notes after the results.", "structure": {"cell": {"a": 2.999, "c": 8.793}, "sites": [["Fe", "2g", 0, 0, 0.1734], ["Rh", "1c", 0.5, 0.5, 0], ["Rh", "2h", 0.5, 0.5, 0.3326], ["Cu", "1b", 0, 0, 0.5]], "relaxed_in": "r²SCAN", "starting_structure": "a calculated one from the Alexandria database"}, "values": {"plasma_frequency_eV": 5.2, "rms_fermi_velocity_1e5_m_per_s": 5.92, "resistivity_times_mean_free_path_1e-16_ohm_m2": 13.4, "lowest_plasma_frequency_eV": 4.99, "highest_plasma_frequency_eV": 5.3, "resistivity_times_mean_free_path_along_best_axis_1e-16_ohm_m2": 12.3, "resistivity_times_mean_free_path_along_worst_axis_1e-16_ohm_m2": 16.4, "spin_polarisation_of_current_percent": 54}, "ground_state": {"method": "r²SCAN", "program": "dft", "energy_above_hull_meV_per_atom": 8, "magnetic_order": "ferromagnetic"}, "notes_on_the_results": {"notes": ["The plasma frequency is 5.30 eV in the ab plane and 4.99 along c, with a root mean square of 5.20.", "The resistivity times λ is 12.3 × 10⁻¹⁶ Ω m² in the ab plane and 16.4 along c, with a harmonic mean of 13.4.", "The mean plasma frequency is 4.57 eV for the majority spin and 2.48 eV for the minority spin, which add in squares. In these sums the two spins have 0.10 and 0.29 states per eV and atom, with root-mean-square velocities of 10.4 and 3.26 × 10⁵ m/s. With one relaxation time, the current's spin polarisation is 54%, in favour of the majority spin.", "The remaining notes are on the crystal's structure and ground state.", "The crystal's relaxation moved far from the starting structure.", "The ground state leaves out spin–orbit coupling, which is strong on Rh, and can change or remove the moments, and with them the order and any gap."]}, "run_times": {"this_property": ["r²SCAN single point with band energies (6 atoms, 1,152 k-points, bands at 105 k-points, spin-polarised): 35 s on 4 vCPUs (Intel Xeon).", "r²SCAN single point with band energies, 4 runs (6 atoms, 1,152 k-points, spin-polarised): from 14 s (bands at 320 k-points) to 29 s (bands at 576 k-points) on 16 vCPUs (Intel Xeon), summing to 85 s.", "BoltzTraP2, band interpolation and Boltzmann transport, 3 runs (6 atoms): from 17 s (12 bands, 105 irreducible k-points) to 18 s (13 bands, 234 irreducible k-points) on 4 vCPUs (AMD EPYC), summing to 52 s.", "Together these used 28 vCPU-minutes."]}}